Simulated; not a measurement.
{"molecule": "Cr(PF3)", "what": "How (trifluorophosphine)chromium ionises, takes up an electron and breaks into ions, in the gas", "formula": "CrF3P", "ligands": {"PF3": "trifluorophosphine"}, "about": "Each species is calculated as one molecule in vacuum, in its lowest form found. Molecules are chosen to fill series, and some have never been made.", "series": ["The ions of M(PF3), in the gas", "The ions of CrL (L neutral), in the gas", "The ions of Cr(CO)ₙ(PF3), in the gas", "The ions of Cr(PF3)ₙ, in the gas", "Ions by the loss of PF3 from M(PF3), in the gas", "Ions by the loss of L from CrL (L neutral), in the gas", "Ions by the loss of PF3 from Cr(CO)ₙ(PF3), in the gas", "Ions by the loss of PF3 from Cr(PF3)ₙ, in the gas"], "method": {"program": "PySCF 2.15.1, with density fitting. Our own code converges most of its orbitals, by direct minimisation, moves the atoms, and does some of its sums in a faster order.", "structures": "Relaxed in ωB97X-D3(BJ) and def2-TZVP (def2-SVP on C and H past 12 atoms), with core potentials beyond Kr, and with diffuse s and p functions for an anion. Differences of its forces gave the harmonic vibrations. Hirshfeld's charges and spins rest on spherical, spin-restricted Hartree–Fock atoms in their ground configurations, with fractional fillings.", "search": "A neutral's shapes, conformers and spins were searched with the learned potential OrbMol-v2, and then with DFT. Each ion was relaxed in its likely spins, first in def2-SVP, from the neutral's structure, from forms that the potential proposed and, with up to 8 atoms, from stretched and bent ones. It's the lowest form that any start reached, even if its bonds changed. Other isomers weren't searched for, and may lie lower. For Cr(PF3), a low form with other bonds that the search had passed over was then tried in ωB97M-V. Whatever its spin, such a further form is given only if, with the shared terms, it's over 0.05 eV below the first in ωB97M-V, and below it in another functional too.", "energies": "Differences of single points on those structures, with all electrons and scalar relativity (X2C), in x2c-TZVPPall with diffuse s, p and d functions (on H, x2c-TZVPall with a diffuse s). Each electronic state is the lowest found in ωB97X-D3(BJ), and the other methods start from it. Open shells are unrestricted, and so is a singlet where that was found to lower it. The main method is ωB97M-V, whose VV10 term is added after convergence, and B2GP-PLYP is a double hybrid. Each species has the spin that is lowest in ωB97M-V, unless all three other functionals put another lower. PBE0, and r²SCAN more so, tend to spread a hole or an extra electron too widely, which makes such ions too stable. An anion counts only if it holds its electron, in ωB97M-V and at its own structure, since the energy of one that doesn't depends on the basis.", "CCSD(T)": "On BHandHLYP's determinant of the same state, in x2c-QZVPPall with diffuse s to f functions (on H, x2c-TZVPPall with diffuse s and p). The empty orbitals are cut to the natural ones with fillings over about 10⁻⁴, and MP2 adds the rest. The valence is correlated, with the outer core of groups 1 to 12 and the filled d shell of groups 13 and 14. It isn't extrapolated to a complete basis.", "shared_terms": "Every method's value includes the same spin–orbit shift, from two-component X2C with Boettger's screening, in a split-valence basis, with 30% exact and 70% non-collinear Slater exchange, whose spin part is scaled where a transition metal's spin would otherwise change. In tests that scaling itself lowered a state by up to 0.14 eV (2% of an ionisation energy), and which states had it isn't recorded. The shift can also miss much of a degenerate level's lowering, which matters most in small radicals of heavy metals. Adiabatic values and thresholds are for 0 K, with the same unscaled zero-point energies. Vertical ones have none. An affinity is positive where the anion lies below the neutral.", "neutrals_whose_search_was_refined_in_PBE0-D3(BJ)_in_dft": ["PF3"]}, "checks_against_measurements": ["On 24 measured vertical ionisation energies of transition metals' compounds (d⁰ and d¹⁰ halides and oxides, metallocenes and two carbonyls), ωB97M-V is off by a mean of 0.22 eV (2.3%), which passes the limit of 5% that was set beforehand, as do its trends. It had no case like this one, so this counts as unchecked.", "On 23 measured adiabatic ionisation energies of transition metals' compounds (small oxides, carbonyls, Cp compounds and three monofluorides), ωB97M-V is off by a mean of 0.22 eV (2.9%), which passes the limit of 5% that was set beforehand, as do its trends. It had no case like this one, so this counts as unchecked.", "On 36 measured adiabatic electron affinities of transition metals' compounds (mostly oxides and carbonyls, with only two halides), ωB97M-V is off by a mean of 0.20 eV (9.8%), which passes the limit of 12% that was set beforehand, as do its trends. It had no case like this one, so this counts as unchecked.", "On 14 measured vertical detachment energies (two thirds of them of metal halides' closed-shell anions), ωB97M-V is off by a mean of 0.13 eV (2.7%), but that is too few to judge. It gave no value for 1 more. Its mean signed error is -2.0%, and its largest is 0.22 eV. Its differences between related molecules are 17% off, and 5 of the 5 that are clearly not zero have the right sign. The other methods' mean errors are PBE0-D3(BJ) 11.1% on 14, r²SCAN-D4 15.0% on 14, B2GP-PLYP-D3(BJ) 5.4% on 14, CCSD(T) 1.2% on 14.", "On 16 measured thresholds of dissociative ionisation (of halomethanes, three hydrides and three carbonyls), ωB97M-V is off by a mean of 0.25 eV (2.1%), which passes the limit of 3% that was set beforehand, as do its trends. It had no case like this one, so this counts as unchecked.", "Vertical affinities and the other thresholds have no check of their own."], "check_of_the_search": "120 of these molecules, of up to 25 atoms, were drawn at random and calculated again from other starts, with twice the search. Of 63 main-group ones, 59 kept their ionisation energies and adiabatic affinity within 0.05 eV (about 0.5% of an ionisation energy), and in 1 a value changed by over 0.2 eV or only one search found the ion. Of 57 with a transition metal, 54 kept their ionisation energies and adiabatic affinity within 0.05 eV (about 0.5% of an ionisation energy), and in none a value changed by over 0.2 eV or only one search found the ion.", "check_in_a_second_code": "Psi4 1.11 repeated ωB97M-V's single points for 56 small molecules drawn at random, from its own first guess and with no search for the electronic state. Of 99 adiabatic ionisation energies and affinities, 88 agree within 0.02 eV (about 0.2% of an ionisation energy, or 1% of an affinity), and 9 differ by over 0.1 eV. In 8 of those Psi4's total energies are the higher, as they would be if it stopped in a higher state. The median difference is 0.3 meV. ", "ionisation": {"vertical_ionisation_energy": {"eV": {"ωB97M-V": 6.07, "PBE0-D3(BJ)": 6.31, "r²SCAN-D4": 6.55, "B2GP-PLYP-D3(BJ)": 6.07, "CCSD(T)": 6.11}, "agreement": "They agree on its sign, and span 0.48 eV (8% of ωB97M-V's).", "of_which_eV": {"spin–orbit": 0.0}}, "adiabatic_ionisation_energy": {"eV": {"ωB97M-V": 5.93, "PBE0-D3(BJ)": 6.15, "r²SCAN-D4": 6.36, "B2GP-PLYP-D3(BJ)": 5.94, "CCSD(T)": 5.95}, "agreement": "They agree on its sign, and span 0.43 eV (7% of ωB97M-V's).", "of_which_eV": {"zero-point": 0.03, "spin–orbit": 0.0}}, "the_ion's_relaxation_from_the_neutral's_structure_in_ωB97M-V_eV": -0.16, "the_orbital_that_is_emptied_in_ωB97M-V": {"percent_on": {"Cr 4s": 77, "P 3s": 9, "Cr 3d": 5, "beyond the free atoms' filled and partly filled shells": 7}, "rms_radius_Å": 2.0, "without_that_electron_it_is_a": "sextet"}}, "attachment": {"vertical_electron_affinity": {"eV": {"ωB97M-V": 0.48, "PBE0-D3(BJ)": 0.24, "r²SCAN-D4": 0.26, "B2GP-PLYP-D3(BJ)": 0.31, "CCSD(T)": 0.53}, "agreement": "They agree on its sign, and span 0.29 eV (60% of ωB97M-V's).", "of_which_eV": {"spin–orbit": 0.0}}, "adiabatic_electron_affinity": {"eV": {"ωB97M-V": 0.82, "PBE0-D3(BJ)": 0.64, "r²SCAN-D4": 0.64, "B2GP-PLYP-D3(BJ)": 0.64, "CCSD(T)": 0.8}, "agreement": "They agree on its sign, and span 0.18 eV (22% of ωB97M-V's).", "of_which_eV": {"zero-point": 0.03, "spin–orbit": 0.0}}, "anion's_vertical_detachment_energy": {"eV": {"ωB97M-V": 1.0, "PBE0-D3(BJ)": 0.75, "r²SCAN-D4": 0.73, "B2GP-PLYP-D3(BJ)": 0.79, "CCSD(T)": 1.01}, "agreement": "They agree on its sign, and span 0.28 eV (28% of ωB97M-V's).", "of_which_eV": {"spin–orbit": 0.0}}, "the_ion's_relaxation_from_the_neutral's_structure_in_ωB97M-V_eV": -0.31, "the_extra_electron's_orbital_in_the_relaxed_anion_in_ωB97M-V": {"percent_on": {"Cr 4s": 83, "P 3p": 6, "beyond the free atoms' filled and partly filled shells": 6}, "rms_radius_Å": 2.6, "without_that_electron_it_is_a": "septet"}}, "breaking": {"a_threshold_is": "The least energy that an electron has to bring, for two parts at rest in their lowest forms. An ion can appear later than that, since no barrier or rate of breaking is calculated, and attachment happens only at the molecule's resonances, which aren't calculated either. A negative threshold means that the step gives out energy. To break a bond into neutrals or an ion pair, an electron usually has to excite the molecule first, which can take several eV more than the energy given. Only the breaks that are listed were calculated, and another, such as one within a ligand or the loss of H2 or HX, may need less.", "breaks": [{"parts": [{"species": "Cr", "name": "chromium atom", "spins": {"Cr": "septet", "Cr⁺": "sextet", "Cr⁻": "sextet"}, "in_ωB97M-V_eV": {"adiabatic ionisation energy": 6.77, "adiabatic electron affinity": 0.56}}, {"species": "PF3", "name": "phosphorus trifluoride", "spins": {"PF3": "singlet", "PF3⁺": "doublet", "PF3⁻": "doublet"}, "in_ωB97M-V_eV": {"adiabatic ionisation energy": 11.4, "adiabatic electron affinity": -0.36}}], "thresholds": [{"bond dissociation energy at 0 K": "Cr(PF3) → Cr + PF3", "eV": {"ωB97M-V": -0.02, "PBE0-D3(BJ)": 0.11, "r²SCAN-D4": 0.21, "B2GP-PLYP-D3(BJ)": 0.08, "CCSD(T)": 0.04}, "agreement": "They leave its sign open, as one is within 0.05 eV of zero, and span 0.23 eV.", "of_which_eV": {"zero-point": -0.02, "spin–orbit": 0.0}}, {"dissociative ionisation": "e⁻ + Cr(PF3) → Cr⁺ + PF3 + 2 e⁻", "eV": {"ωB97M-V": 6.75, "PBE0-D3(BJ)": 7.18, "r²SCAN-D4": 7.57, "B2GP-PLYP-D3(BJ)": 6.84, "CCSD(T)": 6.82}, "agreement": "They agree on its sign, and span 0.82 eV (12% of ωB97M-V's).", "of_which_eV": {"zero-point": -0.02, "spin–orbit": 0.0}, "dissociation_energy_of_Cr(PF3)⁺_into_these_in_ωB97M-V_eV": 0.81}, {"dissociative ionisation": "e⁻ + Cr(PF3) → Cr + PF3⁺ + 2 e⁻", "eV": {"ωB97M-V": 11.38, "PBE0-D3(BJ)": 11.29, "r²SCAN-D4": 11.23, "B2GP-PLYP-D3(BJ)": 11.33, "CCSD(T)": 11.37}, "agreement": "They agree on its sign, and span 0.15 eV (1% of ωB97M-V's).", "of_which_eV": {"zero-point": 0.01, "spin–orbit": 0.0}, "dissociation_energy_of_Cr(PF3)⁺_into_these_in_ωB97M-V_eV": 5.45}, {"dissociative attachment": "e⁻ + Cr(PF3) → Cr⁻ + PF3", "eV": {"ωB97M-V": -0.58, "PBE0-D3(BJ)": -0.21, "r²SCAN-D4": -0.12, "B2GP-PLYP-D3(BJ)": -0.39, "CCSD(T)": -0.59}, "agreement": "They agree on its sign, and span 0.47 eV (81% of ωB97M-V's).", "of_which_eV": {"zero-point": -0.02, "spin–orbit": 0.0}, "dissociation_energy_of_Cr(PF3)⁻_into_these_in_ωB97M-V_eV": 0.23}, {"dissociative attachment": "e⁻ + Cr(PF3) → Cr + PF3⁻", "eV": {"ωB97M-V": 0.34, "PBE0-D3(BJ)": 0.32, "r²SCAN-D4": 0.38, "B2GP-PLYP-D3(BJ)": 0.42, "CCSD(T)": 0.48}, "agreement": "They agree on its sign, and span 0.16 eV (47% of ωB97M-V's).", "of_which_eV": {"zero-point": -0.1, "spin–orbit": 0.0}, "dissociation_energy_of_Cr(PF3)⁻_into_these_in_ωB97M-V_eV": 1.16}, {"ion pair": "e⁻ + Cr(PF3) → Cr⁺ + PF3⁻ + e⁻", "eV": {"ωB97M-V": 7.11, "PBE0-D3(BJ)": 7.38, "r²SCAN-D4": 7.74, "B2GP-PLYP-D3(BJ)": 7.18, "CCSD(T)": 7.26}, "agreement": "They agree on its sign, and span 0.63 eV (9% of ωB97M-V's).", "of_which_eV": {"zero-point": -0.1, "spin–orbit": 0.0}}]}], "notes": ["In ωB97M-V the lowest dissociative ionisation here is e⁻ + Cr(PF3) → Cr⁺ + PF3 + 2 e⁻, at 6.75 eV. It's the lowest in the other methods too.", "In ωB97M-V the lowest dissociative attachment here is e⁻ + Cr(PF3) → Cr⁻ + PF3, at -0.58 eV. It's the lowest in the other methods too."]}, "structures": [{"species": "Cr(PF3)", "spin": "septet", "⟨S²⟩_in_ωB97M-V": 12.0, "spins_relaxed": ["singlet", "triplet", "quintet", "septet"], "electronic_energies_of_other_low_spins_over_this_one_eV": {"quintet": {"ωB97M-V": 0.24, "PBE0-D3(BJ)": 0.73, "r²SCAN-D4": 0.87, "B2GP-PLYP-D3(BJ)": 0.47, "note": "This is a mixture of spins (⟨S²⟩ is 6.82 in ωB97M-V), so the pure quintet's gap may differ much."}}, "starts_relaxed": {"by the learned potential": 56, "by DFT": 24}, "in_ωB97X-D3(BJ)": {"parts": [{"part": "Cr", "count": 1, "Hirshfeld_charge_e": -0.07, "Hirshfeld_spin": 5.75}, {"part": "PF3", "count": 1, "distances_Å": {"Cr–P": 2.688}, "Hirshfeld_charge_e": 0.07, "Hirshfeld_spin": 0.24}], "zero_point_energy_eV": 0.252, "harmonic_wavenumbers_cm⁻¹": "32 35 144 342 342 488 890 891 898", "atoms_Å": "Cr 0.000 0.000 0.000; F -2.267 1.780 -2.313; P -0.740 1.651 -1.987; F -0.218 1.364 -3.436; F -0.389 3.176 -1.913"}}, {"species": "Cr(PF3)⁺", "spin": "sextet", "⟨S²⟩_in_ωB97M-V": 8.75, "spins_relaxed": ["doublet", "quartet", "sextet", "octet"], "starts_relaxed": {"by the learned potential": 28, "by DFT": 8}, "in_ωB97X-D3(BJ)": {"parts": [{"part": "Cr", "count": 1, "Hirshfeld_charge_e": 0.7, "Hirshfeld_spin": 4.88}, {"part": "PF3", "count": 1, "distances_Å": {"Cr–P": 2.526}, "Hirshfeld_charge_e": 0.3, "Hirshfeld_spin": 0.12}], "zero_point_energy_eV": 0.28, "harmonic_wavenumbers_cm⁻¹": "117 118 162 352 352 499 946 985 985", "atoms_Å": "Cr 0.000 0.000 0.000; F -2.221 1.630 -2.142; P -0.710 1.542 -1.871; F -0.155 1.218 -3.268; F -0.328 3.023 -1.714"}}, {"species": "Cr(PF3)⁻", "spin": "sextet", "⟨S²⟩_in_ωB97M-V": 8.82, "spins_relaxed": ["doublet", "quartet", "sextet", "octet"], "electronic_energies_of_other_low_spins_over_this_one_eV": {"quartet": {"ωB97M-V": 0.44, "PBE0-D3(BJ)": 0.47, "r²SCAN-D4": 0.46, "B2GP-PLYP-D3(BJ)": 0.46, "note": "This is a mixture of spins (⟨S²⟩ is 5.22 in ωB97M-V), so the pure quartet's gap may differ much."}, "octet": {"ωB97M-V": 0.5, "PBE0-D3(BJ)": 0.22, "r²SCAN-D4": 0.21, "B2GP-PLYP-D3(BJ)": 0.32}}, "starts_relaxed": {"by the learned potential": 40, "by DFT": 11}, "in_ωB97X-D3(BJ)": {"parts": [{"part": "Cr", "count": 1, "Hirshfeld_charge_e": -0.62, "Hirshfeld_spin": 4.53}, {"part": "PF3", "count": 1, "distances_Å": {"Cr–P": 2.753}, "Hirshfeld_charge_e": -0.38, "Hirshfeld_spin": 0.47}], "zero_point_energy_eV": 0.227, "harmonic_wavenumbers_cm⁻¹": "93 94 180 300 342 466 602 780 798", "atoms_Å": "Cr 0.000 0.000 0.000; F -1.923 2.069 -1.538; P -0.339 2.294 -1.483; F 0.084 1.532 -2.826; F -0.492 3.728 -2.320"}}], "run_times": ["search over shapes, conformers and spins, with the learned potential OrbMol-v2 (5 atoms): 30 s on 4 vCPUs (AMD EPYC).", "ωB97X-D3(BJ) relaxations of a neutral species, with its vibrations, and its single points in four functionals and with spin–orbit coupling, and its ions at that structure, its Hartree–Fock orbitals and its dipole in small fields, in PySCF, 4 runs (1 to 5 atoms): 39 to 2,400 s each on 4 vCPUs (AMD EPYC).", "CCSD(T) in a quadruple-zeta basis, in PySCF, 6 runs (5 atoms): 525 to 1,316 s each on 16 vCPUs (AMD EPYC, Intel Xeon).", "search over the ions' shapes, conformers and spins, with the learned potential OrbMol-v2, 2 runs (4 to 5 atoms): 19 to 39 s each on 4 vCPUs (AMD EPYC).", "ωB97X-D3(BJ) relaxations of a cation, with its vibrations, and its single points in four functionals and with spin–orbit coupling, in PySCF, 3 runs (1 to 5 atoms): 21 to 486 s each on 4 vCPUs (AMD EPYC).", "ωB97X-D3(BJ) relaxations of an anion, with its vibrations, and its single points in four functionals and with spin–orbit coupling, in PySCF, 3 runs (1 to 5 atoms): 44 to 961 s each on 4 vCPUs (AMD EPYC).", "CCSD(T) in a quadruple-zeta basis, in PySCF, 3 runs (1 atoms): 13 to 25 s each on 4 vCPUs (AMD EPYC).", "CCSD(T) in a quadruple-zeta basis, in PySCF, 3 runs (4 atoms): 95 to 229 s each on 8 vCPUs (AMD EPYC)."]}